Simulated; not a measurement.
{"formula": "IrSb3S6", "space_group": "P2_1/m", "property": "spin–orbit splittings at the band edges", "method": {"name": "r²SCAN with spin–orbit coupling", "program": "dft", "known_error": "In our tests on 11 semiconductors with no atom heavier than tellurium, r²SCAN's split-off energies were typically 5% under the measured ones (in Carrier and Wei, arXiv:cond-mat/0403409), while its gaps are usually too narrow, and its spin splittings have had only one test against measurement (Sakano et al., arXiv:1205.3005)."}, "notes": ["The bands, and so the gap, were made self-consistent with spin–orbit coupling, with no atom moved.", "The crystal has an inversion, which with time reversal keeps every level twofold, so no band's spins are split.", "Coordinates of k are in the reciprocal axes of the conventional cell.", "The remaining notes are on the crystal's structure and ground state.", "Without spin–orbit coupling, a narrow gap in r²SCAN+rVV10 of a compound of Sb, Te, Hg or Tl can be too wide as well as too narrow."], "structure": {"cell": {"a": 8.81, "b": 3.704, "c": 13.868, "beta": 92.99}, "sites": [["Ir", "2e", 0.1659, 0.25, 0.0427], ["Sb", "2e", 0.3196, 0.25, 0.5308], ["Sb", "2e", 0.4943, 0.25, 0.8523], ["Sb", "2e", 0.9654, 0.25, 0.2831], ["S", "2e", 0.3201, 0.25, 0.1878], ["S", "2e", 0.5873, 0.25, 0.5921], ["S", "2e", 0.6763, 0.25, 0.0049], ["S", "2e", 0.692, 0.25, 0.3196], ["S", "2e", 0.9578, 0.25, 0.6038], ["S", "2e", 0.9874, 0.25, 0.9098]], "relaxed_in": "r²SCAN+rVV10", "starting_structure": "a calculated one from the Alexandria database"}, "values": {"r²SCAN_gap_without_the_coupling_eV": 0.76, "r²SCAN_gap_with_the_coupling_eV": 0.76, "valence_top_at": "near k = (0.27, 0, −0.48)", "conduction_bottom_at": "near k = (0.38, 0.19, −0.46)", "valence_spin_splitting_meV": 0, "valence_spin_splitting_coefficient_α_eV_Å": 0, "conduction_spin_splitting_meV": 0, "conduction_spin_splitting_coefficient_α_eV_Å": 0}, "ground_state": {"method": "r²SCAN+rVV10", "program": "dft", "energy_above_hull_meV_per_atom": 60, "magnetic_order": "none"}, "notes_on_the_results": {"notes": ["Without the coupling, neither edge is a threefold level that lies clear of the other bands, so no split-off energy is given."]}, "run_times": {"this_property": ["r²SCAN single point (20 atoms, 24 k-points): 12 s on 4 vCPUs (AMD EPYC).", "r²SCAN single point (20 atoms, 84 k-points): 9 s on 16 vCPUs (AMD EPYC).", "r²SCAN single point with band energies, 3 runs (20 atoms, 56 k-points): from 9 s (bands at 19 k-points) to 23 s (bands at 97 k-points) on 16 vCPUs (AMD EPYC), summing to 52 s.", "r²SCAN+SOC single point with band energies (20 atoms, 36 k-points, with a search for the band edges over many further k-points): 22 s on 16 vCPUs (AMD EPYC).", "Together these used 23 vCPU-minutes."]}}